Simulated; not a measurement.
{"formula": "Ba2RhPtIn6", "space_group": "Immm", "property": "Bader charges", "method": {"name": "r²SCAN, with Bader's analysis of the density", "program": "our DFT code", "known_error": "In our tests on over 100 crystals, our DFT code's and VASP's mean charges of an element differed by 0.01 e in the median, and by about 0.3 e at most, in perchlorates, where our DFT code's match a calculation with all the electrons."}, "notes": ["Sites are numbered by element in the order of the structure's list, and are given only where an element's atoms differ by 0.05 e or more.", "A Bader charge is not an oxidation state: in a salt it's usually smaller, and in an alloy it also counts how the atoms share the space.", "Our own script averages the atoms' charges, and gives any maximum of the density on a bond between two like atoms of a non-metal or metalloid to those atoms.", "Electrons between the atoms, as in an electride, count as an atom's unless the density has a maximum there.", "The values leave out spin–orbit coupling."], "values": {"mean_charges_e": {"Ba": 1.12, "Rh": -0.98, "Pt": -1.35, "In": 0.01}, "charges_of_unlike_sites_e": {"In1": 0.07, "In2": -0.01}, "mean_basin_volumes_Å3": {"Ba": 30.6, "Rh": 22.6, "Pt": 26.7, "In": 28.7}}, "structure": {"cell": {"a": 7.371, "b": 7.406, "c": 10.346}, "sites": [["Ba", "4i", 0, 0, 0.2918], ["Rh", "2b", 0, 0.5, 0.5], ["Pt", "2d", 0.5, 0, 0.5], ["In", "4j", 0.5, 0, 0.2478], ["In", "8n", 0.217, 0.2131, 0]], "relaxed_in": "r²SCAN", "starting_structure": "a calculated one from the Alexandria database"}, "ground_state": {"method": "r²SCAN", "program": "our DFT code", "energy_above_hull_meV_per_atom": 123, "magnetic_order": "none"}, "run_times": {"this_property": ["Our DFT code, r²SCAN single point with Bader charges (10 atoms, 300 k-points): 52 s on 4 vCPUs (Intel Xeon)."]}}